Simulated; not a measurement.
{"material": "amorphous Hf₂P₂O₉ on 4H-SiC", "family": "amorphous insulators on GaN and silicon carbide", "design": {"channel": "4H-SiC", "host": "P", "guest": "Hf", "share": 0.5, "nitrogen": 0}, "what": "one periodic stack of amorphous Hf₂P₂O₉ and 4H-SiC(0001), with two interfaces", "formula": "Hf16C120H24O84P16Si120", "method": "Quenched from the melt with the learned potential PET-MAD, and partly relaxed in r²SCAN with the channel's inner planes held. The barriers use this stack's line-up, HSE06 edges for the channel, and dielectric-dependent PBE0 edges for the vibrating glass. The channel is two mirrored halves, whose backs are capped with hydrogen and face each other across a gap.", "check_against_measurements": {"summary": "Barriers for holes were compared with 18 photoemission values from three groups, mostly of simple oxides on GaN. A change of insulator within one group's values was 0.63 eV off, against 1.03 eV for predicting no change, but among the metal oxides alone it was hardly better than predicting no change. Barriers for electrons failed the same check (1.6 eV off, no better than no change), and oxynitrides, the interface's own dipole and the other properties are unchecked.", "properties": {"barrier for holes": {"bar": "missed, with an error in a change of 0.63 eV, where 0.5 was allowed and predicting no change gives 1.03", "least_change_taken_as_resolved": "0.65 eV"}}, "failed": {"barrier for electrons": "an error in a change of 1.63 eV, against a bar of 0.50 and 1.60 for predicting no change"}}, "known_limit": "Against 12 measured cases on GaN and SiC, ten of this method's conduction edges were within about 0.8 eV, as often high as low. MgO's was about 3 eV too low, and that of an oxide of Al and Ti 1.5 eV too high. So a change in the barrier for electrons between insulators was no better than predicting none.", "caveats": ["By our own rule, a cell is partly crystallised if its cations' strongest Bragg peak is over half a perfect crystal's. Glassy ones have 0.15 to 0.4 of it, and some lie between.", "The hybrid's gaps of these glasses can miss those of real films by about 2 eV either way. Silica's is 9.9 eV against a measured 8.9 (Afanas'ev and Stesmans, 2000), and MgO's barriers on GaN are 2.3 eV for holes and 0.1 for electrons, against a measured 1.2 and 2.8 (Supardan and colleagues, 2019)."], "against_photoemission": "This very pair wasn't compared. In the check's Al₂Hf₂O₇ on 4H-SiC, the insulator's conduction edge over the channel's valence edge is 0.24 eV below one group's measured value, and the barrier for holes is 1.01 eV above one group's measured value. In the check's HfO₂ on 4H-SiC, the insulator's conduction edge over the channel's valence edge is 0.23 eV above one group's measured value, and the barrier for holes is 0.57 eV above one group's measured value. This design may miss by another amount.", "quench_ps": 13.8, "partly_crystallised": false, "strongest_bragg_peak_of_the_cations": 0.285, "barriers_ev": {"electrons": 3.342, "holes": 1.841}, "r2scan_gap_at_one_k_point_ev": 1.914, "largest_force_left_ev_angstrom": 0.692, "structure_from_learned_potential": {"lattice_angstrom": [[9.228, 5.328, 0.0], [-9.228, 5.328, 0.0], [0.0, 0.0, 47.858]], "sites_fractional": [["Si", 0.0008, 0.5033, 0.5739], ["Si", 0.1692, 0.8329, 0.5742], ["Si", 0.0032, 0.0042, 0.5699], ["Si", 0.1682, 0.3349, 0.5706], ["Si", 0.338, 0.6669, 0.5758], ["Si", 0.3315, 0.1669, 0.5717], ["Si", 0.5004, 0.502, 0.57], ["Si", 0.6647, 0.8297, 0.5728], ["Si", 0.5113, 0.0062, 0.5769], ["Si", 0.6664, 0.3391, 0.5733], ["Si", 0.8341, 0.671, 0.5722], ["Si", 0.8362, 0.1726, 0.5737], ["C", 0.1708, 0.6677, 0.5609], ["C", 0.3381, 0.0015, 0.5621], ["C", 0.1682, 0.1686, 0.5577], ["C", 0.3328, 0.5018, 0.559], ["C", 0.501, 0.8357, 0.5611], ["C", 0.4987, 0.3322, 0.5594], ["C", 0.6688, 0.6683, 0.5582], ["C", 0.833, 0.0011, 0.5604], ["C", 0.6695, 0.1728, 0.5606], ["C", 0.8335, 0.503, 0.5601], ["C", 0.0034, 0.8364, 0.5595], ["C", 0.0022, 0.3369, 0.5599], ["Si", 0.168, 0.6668, 0.521], ["Si", 0.3347, 0.9998, 0.5211], ["Si", 0.167, 0.1669, 0.5189], ["Si", 0.3327, 0.501, 0.5198], ["Si", 0.4995, 0.8339, 0.5211], ["Si", 0.4999, 0.3325, 0.5198], ["Si", 0.6673, 0.6673, 0.5194], ["Si", 0.8326, 1.0, 0.5202], ["Si", 0.6668, 0.1677, 0.5208], ["Si", 0.8331, 0.5001, 0.5203], ["Si", 0.0006, 0.8335, 0.5199], ["Si", 0.0001, 0.3343, 0.5202], ["C", 0.1667, 0.5, 0.507], ["C", 0.3333, 0.8333, 0.507], ["C", 0.1667, 1.0, 0.507], ["C", 0.3333, 0.3333, 0.507], ["C", 0.5, 0.6667, 0.507], ["C", 0.5, 0.1667, 0.507], ["C", 0.6667, 0.5, 0.507], ["C", 0.8333, 0.8333, 0.507], ["C", 0.6667, 1.0, 0.507], ["C", 0.8333, 0.3333, 0.507], ["C", 0.0, 0.6667, 0.507], ["C", 0.0, 0.1667, 0.507], ["Si", 0.1667, 0.5, 0.4674], ["Si", 0.3333, 0.8333, 0.4674], ["Si", 0.1667, 1.0, 0.4674], ["Si", 0.3333, 0.3333, 0.4674], ["Si", 0.5, 0.6667, 0.4674], ["Si", 0.5, 0.1667, 0.4674], ["Si", 0.6667, 0.5, 0.4674], ["Si", 0.8333, 0.8333, 0.4674], ["Si", 0.6667, 1.0, 0.4674], ["Si", 0.8333, 0.3333, 0.4674], ["Si", 0.0, 0.6667, 0.4674], ["Si", 0.0, 0.1667, 0.4674], ["C", 0.1667, 0.6667, 0.4542], ["C", 0.3333, 0.0, 0.4542], ["C", 0.1667, 0.1667, 0.4542], ["C", 0.3333, 0.5, 0.4542], ["C", 0.5, 0.8333, 0.4542], ["C", 0.5, 0.3333, 0.4542], ["C", 0.6667, 0.6667, 0.4542], ["C", 0.8333, 0.0, 0.4542], ["C", 0.6667, 0.1667, 0.4542], ["C", 0.8333, 0.5, 0.4542], ["C", 0.0, 0.8333, 0.4542], ["C", 0.0, 0.3333, 0.4542], ["Si", 0.1667, 0.6667, 0.4148], ["Si", 0.3333, 0.0, 0.4148], ["Si", 0.1667, 0.1667, 0.4148], ["Si", 0.3333, 0.5, 0.4148], ["Si", 0.5, 0.8333, 0.4148], ["Si", 0.5, 0.3333, 0.4148], ["Si", 0.6667, 0.6667, 0.4148], ["Si", 0.8333, 0.0, 0.4148], ["Si", 0.6667, 0.1667, 0.4148], ["Si", 0.8333, 0.5, 0.4148], ["Si", 0.0, 0.8333, 0.4148], ["Si", 0.0, 0.3333, 0.4148], ["C", 1.0, 0.5, 0.4017], ["C", 0.1667, 0.8333, 0.4017], ["C", 0.0, 0.0, 0.4017], ["C", 0.1667, 0.3333, 0.4017], ["C", 0.3333, 0.6667, 0.4017], ["C", 0.3333, 0.1667, 0.4017], ["C", 0.5, 0.5, 0.4017], ["C", 0.6667, 0.8333, 0.4017], ["C", 0.5, 1.0, 0.4017], ["C", 0.6667, 0.3333, 0.4017], ["C", 0.8333, 0.6667, 0.4017], ["C", 0.8333, 0.1667, 0.4017], ["Si", 1.0, 0.5, 0.3622], ["Si", 0.1667, 0.8333, 0.3622], ["Si", 0.0, 0.0, 0.3622], ["Si", 0.1667, 0.3333, 0.3622], ["Si", 0.3333, 0.6667, 0.3622], ["Si", 0.3333, 0.1667, 0.3622], ["Si", 0.5, 0.5, 0.3622], ["Si", 0.6667, 0.8333, 0.3622], ["Si", 0.5, 1.0, 0.3622], ["Si", 0.6667, 0.3333, 0.3622], ["Si", 0.8333, 0.6667, 0.3622], ["Si", 0.8333, 0.1667, 0.3622], ["C", 0.1667, 0.6667, 0.349], ["C", 0.3333, 0.0, 0.349], ["C", 0.1667, 0.1667, 0.349], ["C", 0.3333, 0.5, 0.349], ["C", 0.5, 0.8333, 0.349], ["C", 0.5, 0.3333, 0.349], ["C", 0.6667, 0.6667, 0.349], ["C", 0.8333, 0.0, 0.349], ["C", 0.6667, 0.1667, 0.349], ["C", 0.8333, 0.5, 0.349], ["C", 0.0, 0.8333, 0.349], ["C", 0.0, 0.3333, 0.349], ["H", 0.1667, 0.6667, 0.3266], ["H", 0.3333, 0.0, 0.3266], ["H", 0.1667, 0.1667, 0.3266], ["H", 0.3333, 0.5, 0.3266], ["H", 0.5, 0.8333, 0.3266], ["H", 0.5, 0.3333, 0.3266], ["H", 0.6667, 0.6667, 0.3266], ["H", 0.8333, 0.0, 0.3266], ["H", 0.6667, 0.1667, 0.3266], ["H", 0.8333, 0.5, 0.3266], ["H", 0.0, 0.8333, 0.3266], ["H", 0.0, 0.3333, 0.3266], ["Si", 0.0031, 0.505, 0.0022], ["Si", 0.1674, 0.8315, 0.0014], ["Si", 0.003, 0.0047, 0.0013], ["Si", 0.1666, 0.3313, 0.0004], ["Si", 0.3316, 0.6676, 0.002], ["Si", 0.3307, 0.1701, 0.0016], ["Si", 0.503, 0.5055, 0.9969], ["Si", 0.6573, 0.8299, 0.9987], ["Si", 0.4977, 0.0006, 0.0009], ["Si", 0.6691, 0.3335, 0.9995], ["Si", 0.8375, 0.6766, 0.9972], ["Si", 0.8289, 0.1687, 0.9993], ["C", 0.1672, 0.6682, 0.0155], ["C", 0.3313, 0.0018, 0.0129], ["C", 0.1661, 0.1692, 0.0152], ["C", 0.3338, 0.5001, 0.0121], ["C", 0.4964, 0.8346, 0.014], ["C", 0.5022, 0.3366, 0.0114], ["C", 0.6687, 0.6688, 0.0119], ["C", 0.8307, 0.0005, 0.0111], ["C", 0.665, 0.1671, 0.0136], ["C", 0.834, 0.5048, 0.0116], ["C", 0.0024, 0.8366, 0.0127], ["C", 0.9994, 0.3339, 0.0122], ["Si", 0.1669, 0.6671, 0.0539], ["Si", 0.3328, 0.0002, 0.0529], ["Si", 0.1666, 0.1672, 0.0537], ["Si", 0.3338, 0.4998, 0.0523], ["Si", 0.4995, 0.8335, 0.0531], ["Si", 0.5009, 0.3346, 0.052], ["Si", 0.6672, 0.6668, 0.0518], ["Si", 0.8324, 0.9999, 0.052], ["Si", 0.6664, 0.1666, 0.0529], ["Si", 0.8329, 0.5014, 0.0522], ["Si", 1.0, 0.8335, 0.0526], ["Si", 0.9999, 0.3331, 0.0526], ["C", 0.1667, 0.5, 0.0657], ["C", 0.3333, 0.8333, 0.0657], ["C", 0.1667, 1.0, 0.0657], ["C", 0.3333, 0.3333, 0.0657], ["C", 0.5, 0.6667, 0.0657], ["C", 0.5, 0.1667, 0.0657], ["C", 0.6667, 0.5, 0.0657], ["C", 0.8333, 0.8333, 0.0657], ["C", 0.6667, 1.0, 0.0657], ["C", 0.8333, 0.3333, 0.0657], ["C", 0.0, 0.6667, 0.0657], ["C", 0.0, 0.1667, 0.0657], ["Si", 0.1667, 0.5, 0.1052], ["Si", 0.3333, 0.8333, 0.1052], ["Si", 0.1667, 1.0, 0.1052], ["Si", 0.3333, 0.3333, 0.1052], ["Si", 0.5, 0.6667, 0.1052], ["Si", 0.5, 0.1667, 0.1052], ["Si", 0.6667, 0.5, 0.1052], ["Si", 0.8333, 0.8333, 0.1052], ["Si", 0.6667, 1.0, 0.1052], ["Si", 0.8333, 0.3333, 0.1052], ["Si", 0.0, 0.6667, 0.1052], ["Si", 0.0, 0.1667, 0.1052], ["C", 0.1667, 0.6667, 0.1184], ["C", 0.3333, 0.0, 0.1184], ["C", 0.1667, 0.1667, 0.1184], ["C", 0.3333, 0.5, 0.1184], ["C", 0.5, 0.8333, 0.1184], ["C", 0.5, 0.3333, 0.1184], ["C", 0.6667, 0.6667, 0.1184], ["C", 0.8333, 0.0, 0.1184], ["C", 0.6667, 0.1667, 0.1184], ["C", 0.8333, 0.5, 0.1184], ["C", 0.0, 0.8333, 0.1184], ["C", 0.0, 0.3333, 0.1184], ["Si", 0.1667, 0.6667, 0.1578], ["Si", 0.3333, 0.0, 0.1578], ["Si", 0.1667, 0.1667, 0.1578], ["Si", 0.3333, 0.5, 0.1578], ["Si", 0.5, 0.8333, 0.1578], ["Si", 0.5, 0.3333, 0.1578], ["Si", 0.6667, 0.6667, 0.1578], ["Si", 0.8333, 0.0, 0.1578], ["Si", 0.6667, 0.1667, 0.1578], ["Si", 0.8333, 0.5, 0.1578], ["Si", 0.0, 0.8333, 0.1578], ["Si", 0.0, 0.3333, 0.1578], ["C", 1.0, 0.5, 0.1709], ["C", 0.1667, 0.8333, 0.1709], ["C", 0.0, 0.0, 0.1709], ["C", 0.1667, 0.3333, 0.1709], ["C", 0.3333, 0.6667, 0.1709], ["C", 0.3333, 0.1667, 0.1709], ["C", 0.5, 0.5, 0.1709], ["C", 0.6667, 0.8333, 0.1709], ["C", 0.5, 1.0, 0.1709], ["C", 0.6667, 0.3333, 0.1709], ["C", 0.8333, 0.6667, 0.1709], ["C", 0.8333, 0.1667, 0.1709], ["Si", 1.0, 0.5, 0.2104], ["Si", 0.1667, 0.8333, 0.2104], ["Si", 0.0, 0.0, 0.2104], ["Si", 0.1667, 0.3333, 0.2104], ["Si", 0.3333, 0.6667, 0.2104], ["Si", 0.3333, 0.1667, 0.2104], ["Si", 0.5, 0.5, 0.2104], ["Si", 0.6667, 0.8333, 0.2104], ["Si", 0.5, 1.0, 0.2104], ["Si", 0.6667, 0.3333, 0.2104], ["Si", 0.8333, 0.6667, 0.2104], ["Si", 0.8333, 0.1667, 0.2104], ["C", 0.1667, 0.6667, 0.2236], ["C", 0.3333, 0.0, 0.2236], ["C", 0.1667, 0.1667, 0.2236], ["C", 0.3333, 0.5, 0.2236], ["C", 0.5, 0.8333, 0.2236], ["C", 0.5, 0.3333, 0.2236], ["C", 0.6667, 0.6667, 0.2236], ["C", 0.8333, 0.0, 0.2236], ["C", 0.6667, 0.1667, 0.2236], ["C", 0.8333, 0.5, 0.2236], ["C", 0.0, 0.8333, 0.2236], ["C", 0.0, 0.3333, 0.2236], ["H", 0.1667, 0.6667, 0.246], ["H", 0.3333, 0.0, 0.246], ["H", 0.1667, 0.1667, 0.246], ["H", 0.3333, 0.5, 0.246], ["H", 0.5, 0.8333, 0.246], ["H", 0.5, 0.3333, 0.246], ["H", 0.6667, 0.6667, 0.246], ["H", 0.8333, 0.0, 0.246], ["H", 0.6667, 0.1667, 0.246], ["H", 0.8333, 0.5, 0.246], ["H", 0.0, 0.8333, 0.246], ["H", 0.0, 0.3333, 0.246], ["O", 0.1664, 0.149, 0.9227], ["O", 0.0122, 0.8198, 0.9178], ["Hf", 0.9993, 0.672, 0.6322], ["P", 0.8632, 0.7551, 0.9301], ["P", 0.4226, 0.0124, 0.7593], ["O", 0.789, 0.2802, 0.7754], ["O", 0.6836, 0.3227, 0.9652], ["O", 0.9514, 0.0106, 0.6977], ["O", 0.8272, 0.02, 0.6517], ["O", 0.1499, 0.3605, 0.6944], ["O", 0.4669, 0.8788, 0.9211], ["O", 0.2977, 0.8644, 0.6716], ["O", 0.1592, 0.5531, 0.7468], ["O", 0.6593, 0.5472, 0.749], ["O", 0.1721, 0.8012, 0.9667], ["P", 0.8304, 0.2554, 0.8054], ["O", 0.8429, 0.6879, 0.6067], ["O", 0.5933, 0.9929, 0.6744], ["P", 0.1676, 0.1642, 0.9532], ["O", 0.8787, 0.4876, 0.7306], ["O", 0.9698, 0.815, 0.6535], ["O", 0.6696, 0.4315, 0.7974], ["O", 0.7981, 0.1001, 0.806], ["P", 0.7618, 0.2653, 0.9445], ["Hf", 0.7399, 0.9244, 0.6927], ["O", 0.2992, 0.1673, 0.607], ["O", 0.8465, 0.2689, 0.6709], ["O", 0.7115, 0.0105, 0.7264], ["O", 0.9114, 0.7551, 0.7483], ["Hf", 0.3016, 0.7093, 0.8905], ["Hf", 0.4924, 0.6161, 0.6344], ["O", 0.3532, 0.5149, 0.7257], ["O", 0.3846, 0.1539, 0.8282], ["Hf", 0.8365, 0.8571, 0.6344], ["O", 0.0309, 0.5304, 0.9679], ["O", 0.783, 0.4876, 0.6528], ["O", 0.7305, 0.613, 0.9199], ["O", 0.8158, 0.1826, 0.9651], ["Hf", 0.5808, 0.6775, 0.9333], ["O", 0.1549, 0.1732, 0.6493], ["P", 0.2777, 0.5233, 0.7561], ["O", 0.339, 0.3563, 0.8459], ["Hf", 0.8185, 0.405, 0.6905], ["O", 0.1358, 0.1172, 0.7886], ["O", 0.8432, 0.1815, 0.607], ["O", 0.6622, 0.8075, 0.6068], ["P", 0.1894, 0.7336, 0.6874], ["O", 0.5275, 0.4287, 0.648], ["P", 0.6293, 0.3775, 0.64], ["O", 0.1834, 0.1739, 0.7367], ["P", 0.1664, 0.661, 0.9547], ["O", 0.168, 0.308, 0.6057], ["O", 0.8668, 0.7085, 0.9636], ["P", 0.7032, 0.4057, 0.8268], ["O", 0.4402, 0.6428, 0.9044], ["O", 0.5874, 0.3783, 0.8491], ["O", 0.0582, 0.6159, 0.6704], ["O", 0.2702, 0.9251, 0.7711], ["Hf", 0.0543, 0.5999, 0.8284], ["O", 0.613, 0.8094, 0.9668], ["O", 0.4903, 0.0014, 0.9671], ["O", 0.3895, 0.1985, 0.8796], ["P", 0.1138, 0.1904, 0.7633], ["Hf", 0.7322, 0.9982, 0.7661], ["O", 0.9751, 0.3709, 0.8161], ["Hf", 0.0438, 0.6657, 0.7506], ["O", 0.5446, 0.0235, 0.6101], ["O", 0.3131, 0.1276, 0.6895], ["O", 0.4227, 0.9824, 0.7275], ["O", 0.9902, 0.512, 0.6074], ["P", 0.4108, 0.2724, 0.8509], ["O", 0.634, 0.1432, 0.9271], ["O", 0.9549, 0.1393, 0.7591], ["O", 0.0339, 0.0294, 0.9671], ["Hf", 0.1818, 0.0066, 0.8194], ["O", 0.5021, 0.5055, 0.6031], ["O", 0.7125, 0.2612, 0.8261], ["O", 0.1616, 0.6464, 0.924], ["O", 0.1535, 0.8203, 0.6079], ["O", 0.7988, 0.8551, 0.9301], ["Hf", 0.7128, 0.1178, 0.641], ["O", 0.2774, 0.8769, 0.8825], ["O", 0.5326, 0.9772, 0.7731], ["O", 0.1344, 0.8097, 0.8257], ["Hf", 0.677, 0.3663, 0.7552], ["O", 0.1198, 0.0163, 0.8572], ["Hf", 0.4657, 0.0774, 0.6908], ["O", 0.5027, 0.5164, 0.9634], ["O", 0.3816, 0.5366, 0.6716], ["O", 0.6638, 0.7457, 0.659], ["O", 0.3051, 0.1734, 0.9675], ["O", 0.3022, 0.6606, 0.9673], ["P", 0.7515, 0.7134, 0.7446], ["O", 0.1358, 0.7711, 0.7132], ["O", 0.8437, 0.5266, 0.8391], ["O", 0.2659, 0.6454, 0.6974], ["P", 0.2841, 0.5086, 0.6963], ["O", 0.3918, 0.6239, 0.7746], ["O", 0.4876, 0.1805, 0.7621], ["P", 0.4778, 0.0106, 0.9343], ["O", 0.1878, 0.6034, 0.8583], ["O", 0.1622, 0.2999, 0.9655], ["Hf", 0.1486, 0.1593, 0.6945], ["O", 0.7152, 0.7479, 0.7157], ["O", 0.7224, 0.8043, 0.7664], ["Hf", 0.2122, 0.0101, 0.8928], ["O", 0.0158, 0.6046, 0.788], ["O", 0.5882, 0.2297, 0.6539], ["O", 0.2009, 0.3619, 0.7687], ["O", 0.873, 0.3711, 0.9265], ["O", 0.3632, 0.0467, 0.9278], ["O", 0.3569, 0.6551, 0.6097], ["P", 0.1655, 0.173, 0.6187], ["O", 0.0255, 0.0307, 0.6061], ["O", 0.6341, 0.2784, 0.711], ["O", 0.6557, 0.3548, 0.6086]]}, "structure_after_r2scan": {"lattice_angstrom": [[9.228, 5.328, 0.0], [-9.228, 5.328, 0.0], [0.0, 0.0, 47.858]], "sites_fractional": [["Si", 0.9996, 0.5012, 0.5737], ["Si", 0.1681, 0.8307, 0.5737], ["Si", 0.0014, 0.001, 0.5696], ["Si", 0.1673, 0.3307, 0.5715], ["Si", 0.3362, 0.6635, 0.5756], ["Si", 0.3309, 0.1637, 0.571], ["Si", 0.4998, 0.5002, 0.5701], ["Si", 0.663, 0.8277, 0.5727], ["Si", 0.5086, 0.0033, 0.5764], ["Si", 0.6654, 0.3368, 0.5729], ["Si", 0.8322, 0.6684, 0.5716], ["Si", 0.8341, 0.1693, 0.5739], ["C", 0.1697, 0.6653, 0.5607], ["C", 0.3369, 0.999, 0.5614], ["C", 0.1669, 0.1661, 0.5577], ["C", 0.3311, 0.4979, 0.5593], ["C", 0.4992, 0.8331, 0.561], ["C", 0.4978, 0.3307, 0.5592], ["C", 0.6671, 0.6663, 0.558], ["C", 0.8318, 0.9992, 0.5603], ["C", 0.6684, 0.1706, 0.5605], ["C", 0.8324, 0.5008, 0.5597], ["C", 0.0021, 0.8341, 0.5592], ["C", 0.0017, 0.3341, 0.5605], ["Si", 0.1679, 0.6664, 0.5209], ["Si", 0.3346, 0.9993, 0.5209], ["Si", 0.1668, 0.1668, 0.519], ["Si", 0.3322, 0.5001, 0.52], ["Si", 0.4991, 0.8333, 0.5211], ["Si", 0.4997, 0.3323, 0.5198], ["Si", 0.667, 0.6669, 0.5194], ["Si", 0.8323, 0.9995, 0.5203], ["Si", 0.6667, 0.1673, 0.5208], ["Si", 0.8329, 0.4998, 0.5202], ["Si", 0.0004, 0.8331, 0.5198], ["Si", 0.0003, 0.3339, 0.5205], ["C", 0.1667, 0.5, 0.507], ["C", 0.3333, 0.8333, 0.507], ["C", 0.1667, 1.0, 0.507], ["C", 0.3333, 0.3333, 0.507], ["C", 0.5, 0.6667, 0.507], ["C", 0.5, 0.1667, 0.507], ["C", 0.6667, 0.5, 0.507], ["C", 0.8333, 0.8333, 0.507], ["C", 0.6667, 1.0, 0.507], ["C", 0.8333, 0.3333, 0.507], ["C", 0.0, 0.6667, 0.507], ["C", 0.0, 0.1667, 0.507], ["Si", 0.1667, 0.5, 0.4674], ["Si", 0.3333, 0.8333, 0.4674], ["Si", 0.1667, 1.0, 0.4674], ["Si", 0.3333, 0.3333, 0.4674], ["Si", 0.5, 0.6667, 0.4674], ["Si", 0.5, 0.1667, 0.4674], ["Si", 0.6667, 0.5, 0.4674], ["Si", 0.8333, 0.8333, 0.4674], ["Si", 0.6667, 1.0, 0.4674], ["Si", 0.8333, 0.3333, 0.4674], ["Si", 0.0, 0.6667, 0.4674], ["Si", 0.0, 0.1667, 0.4674], ["C", 0.1667, 0.6667, 0.4542], ["C", 0.3333, 0.0, 0.4542], ["C", 0.1667, 0.1667, 0.4542], ["C", 0.3333, 0.5, 0.4542], ["C", 0.5, 0.8333, 0.4542], ["C", 0.5, 0.3333, 0.4542], ["C", 0.6667, 0.6667, 0.4542], ["C", 0.8333, 0.0, 0.4542], ["C", 0.6667, 0.1667, 0.4542], ["C", 0.8333, 0.5, 0.4542], ["C", 0.0, 0.8333, 0.4542], ["C", 0.0, 0.3333, 0.4542], ["Si", 0.1667, 0.6667, 0.4148], ["Si", 0.3333, 0.0, 0.4148], ["Si", 0.1667, 0.1667, 0.4148], ["Si", 0.3333, 0.5, 0.4148], ["Si", 0.5, 0.8333, 0.4148], ["Si", 0.5, 0.3333, 0.4148], ["Si", 0.6667, 0.6667, 0.4148], ["Si", 0.8333, 0.0, 0.4148], ["Si", 0.6667, 0.1667, 0.4148], ["Si", 0.8333, 0.5, 0.4148], ["Si", 0.0, 0.8333, 0.4148], ["Si", 0.0, 0.3333, 0.4148], ["C", 1.0, 0.5, 0.4017], ["C", 0.1667, 0.8333, 0.4017], ["C", 0.0, 0.0, 0.4017], ["C", 0.1667, 0.3333, 0.4017], ["C", 0.3333, 0.6667, 0.4017], ["C", 0.3333, 0.1667, 0.4017], ["C", 0.5, 0.5, 0.4017], ["C", 0.6667, 0.8333, 0.4017], ["C", 0.5, 1.0, 0.4017], ["C", 0.6667, 0.3333, 0.4017], ["C", 0.8333, 0.6667, 0.4017], ["C", 0.8333, 0.1667, 0.4017], ["Si", 1.0, 0.5, 0.3622], ["Si", 0.1667, 0.8333, 0.3622], ["Si", 0.0, 0.0, 0.3622], ["Si", 0.1667, 0.3333, 0.3622], ["Si", 0.3333, 0.6667, 0.3622], ["Si", 0.3333, 0.1667, 0.3622], ["Si", 0.5, 0.5, 0.3622], ["Si", 0.6667, 0.8333, 0.3622], ["Si", 0.5, 1.0, 0.3622], ["Si", 0.6667, 0.3333, 0.3622], ["Si", 0.8333, 0.6667, 0.3622], ["Si", 0.8333, 0.1667, 0.3622], ["C", 0.1667, 0.6667, 0.349], ["C", 0.3333, 0.0, 0.349], ["C", 0.1667, 0.1667, 0.349], ["C", 0.3333, 0.5, 0.349], ["C", 0.5, 0.8333, 0.349], ["C", 0.5, 0.3333, 0.349], ["C", 0.6667, 0.6667, 0.349], ["C", 0.8333, 0.0, 0.349], ["C", 0.6667, 0.1667, 0.349], ["C", 0.8333, 0.5, 0.349], ["C", 0.0, 0.8333, 0.349], ["C", 0.0, 0.3333, 0.349], ["H", 0.1667, 0.6667, 0.3266], ["H", 0.3333, 0.0, 0.3266], ["H", 0.1667, 0.1667, 0.3266], ["H", 0.3333, 0.5, 0.3266], ["H", 0.5, 0.8333, 0.3266], ["H", 0.5, 0.3333, 0.3266], ["H", 0.6667, 0.6667, 0.3266], ["H", 0.8333, 0.0, 0.3266], ["H", 0.6667, 0.1667, 0.3266], ["H", 0.8333, 0.5, 0.3266], ["H", 0.0, 0.8333, 0.3266], ["H", 0.0, 0.3333, 0.3266], ["Si", 0.0021, 0.5031, 0.002], ["Si", 0.1666, 0.8297, 0.0011], ["Si", 0.0021, 0.0028, 0.001], ["Si", 0.1659, 0.3295, 0.0001], ["Si", 0.3313, 0.666, 0.0016], ["Si", 0.3302, 0.1681, 0.0012], ["Si", 0.5024, 0.5036, 0.997], ["Si", 0.6571, 0.8284, 0.9985], ["Si", 0.4974, 0.9989, 0.0007], ["Si", 0.6678, 0.3317, 0.9994], ["Si", 0.8363, 0.6745, 0.9973], ["Si", 0.8282, 0.1676, 0.9989], ["C", 0.1667, 0.6666, 0.0154], ["C", 0.331, 0.0003, 0.0127], ["C", 0.1657, 0.1675, 0.015], ["C", 0.333, 0.4986, 0.012], ["C", 0.4961, 0.8333, 0.0138], ["C", 0.5013, 0.3347, 0.0114], ["C", 0.6682, 0.6675, 0.0121], ["C", 0.8304, 0.9998, 0.0108], ["C", 0.6645, 0.1657, 0.0135], ["C", 0.8331, 0.5031, 0.0116], ["C", 0.0018, 0.8351, 0.0126], ["C", 0.9989, 0.3325, 0.0121], ["Si", 0.1668, 0.6669, 0.0537], ["Si", 0.3326, 0.9998, 0.0526], ["Si", 0.1665, 0.167, 0.0534], ["Si", 0.3335, 0.4995, 0.0521], ["Si", 0.4993, 0.8331, 0.0528], ["Si", 0.5008, 0.3342, 0.0519], ["Si", 0.6671, 0.6665, 0.0517], ["Si", 0.8323, 0.9997, 0.0517], ["Si", 0.6663, 0.1663, 0.0526], ["Si", 0.8327, 0.501, 0.052], ["Si", 0.0001, 0.8334, 0.0524], ["Si", 0.9998, 0.3327, 0.0523], ["C", 0.1667, 0.5, 0.0657], ["C", 0.3333, 0.8333, 0.0657], ["C", 0.1667, 1.0, 0.0657], ["C", 0.3333, 0.3333, 0.0657], ["C", 0.5, 0.6667, 0.0657], ["C", 0.5, 0.1667, 0.0657], ["C", 0.6667, 0.5, 0.0657], ["C", 0.8333, 0.8333, 0.0657], ["C", 0.6667, 1.0, 0.0657], ["C", 0.8333, 0.3333, 0.0657], ["C", 0.0, 0.6667, 0.0657], ["C", 0.0, 0.1667, 0.0657], ["Si", 0.1667, 0.5, 0.1052], ["Si", 0.3333, 0.8333, 0.1052], ["Si", 0.1667, 1.0, 0.1052], ["Si", 0.3333, 0.3333, 0.1052], ["Si", 0.5, 0.6667, 0.1052], ["Si", 0.5, 0.1667, 0.1052], ["Si", 0.6667, 0.5, 0.1052], ["Si", 0.8333, 0.8333, 0.1052], ["Si", 0.6667, 1.0, 0.1052], ["Si", 0.8333, 0.3333, 0.1052], ["Si", 0.0, 0.6667, 0.1052], ["Si", 0.0, 0.1667, 0.1052], ["C", 0.1667, 0.6667, 0.1184], ["C", 0.3333, 0.0, 0.1184], ["C", 0.1667, 0.1667, 0.1184], ["C", 0.3333, 0.5, 0.1184], ["C", 0.5, 0.8333, 0.1184], ["C", 0.5, 0.3333, 0.1184], ["C", 0.6667, 0.6667, 0.1184], ["C", 0.8333, 0.0, 0.1184], ["C", 0.6667, 0.1667, 0.1184], ["C", 0.8333, 0.5, 0.1184], ["C", 0.0, 0.8333, 0.1184], ["C", 0.0, 0.3333, 0.1184], ["Si", 0.1667, 0.6667, 0.1578], ["Si", 0.3333, 0.0, 0.1578], ["Si", 0.1667, 0.1667, 0.1578], ["Si", 0.3333, 0.5, 0.1578], ["Si", 0.5, 0.8333, 0.1578], ["Si", 0.5, 0.3333, 0.1578], ["Si", 0.6667, 0.6667, 0.1578], ["Si", 0.8333, 0.0, 0.1578], ["Si", 0.6667, 0.1667, 0.1578], ["Si", 0.8333, 0.5, 0.1578], ["Si", 0.0, 0.8333, 0.1578], ["Si", 0.0, 0.3333, 0.1578], ["C", 1.0, 0.5, 0.1709], ["C", 0.1667, 0.8333, 0.1709], ["C", 0.0, 0.0, 0.1709], ["C", 0.1667, 0.3333, 0.1709], ["C", 0.3333, 0.6667, 0.1709], ["C", 0.3333, 0.1667, 0.1709], ["C", 0.5, 0.5, 0.1709], ["C", 0.6667, 0.8333, 0.1709], ["C", 0.5, 1.0, 0.1709], ["C", 0.6667, 0.3333, 0.1709], ["C", 0.8333, 0.6667, 0.1709], ["C", 0.8333, 0.1667, 0.1709], ["Si", 1.0, 0.5, 0.2104], ["Si", 0.1667, 0.8333, 0.2104], ["Si", 0.0, 0.0, 0.2104], ["Si", 0.1667, 0.3333, 0.2104], ["Si", 0.3333, 0.6667, 0.2104], ["Si", 0.3333, 0.1667, 0.2104], ["Si", 0.5, 0.5, 0.2104], ["Si", 0.6667, 0.8333, 0.2104], ["Si", 0.5, 1.0, 0.2104], ["Si", 0.6667, 0.3333, 0.2104], ["Si", 0.8333, 0.6667, 0.2104], ["Si", 0.8333, 0.1667, 0.2104], ["C", 0.1667, 0.6667, 0.2236], ["C", 0.3333, 0.0, 0.2236], ["C", 0.1667, 0.1667, 0.2236], ["C", 0.3333, 0.5, 0.2236], ["C", 0.5, 0.8333, 0.2236], ["C", 0.5, 0.3333, 0.2236], ["C", 0.6667, 0.6667, 0.2236], ["C", 0.8333, 0.0, 0.2236], ["C", 0.6667, 0.1667, 0.2236], ["C", 0.8333, 0.5, 0.2236], ["C", 0.0, 0.8333, 0.2236], ["C", 0.0, 0.3333, 0.2236], ["H", 0.1667, 0.6667, 0.246], ["H", 0.3333, 0.0, 0.246], ["H", 0.1667, 0.1667, 0.246], ["H", 0.3333, 0.5, 0.246], ["H", 0.5, 0.8333, 0.246], ["H", 0.5, 0.3333, 0.246], ["H", 0.6667, 0.6667, 0.246], ["H", 0.8333, 0.0, 0.246], ["H", 0.6667, 0.1667, 0.246], ["H", 0.8333, 0.5, 0.246], ["H", 0.0, 0.8333, 0.246], ["H", 0.0, 0.3333, 0.246], ["O", 0.1645, 0.145, 0.9225], ["O", 0.0096, 0.811, 0.9179], ["Hf", 0.9979, 0.6715, 0.6312], ["P", 0.86, 0.7479, 0.9301], ["P", 0.4111, 0.9743, 0.7695], ["O", 0.7781, 0.2438, 0.7738], ["O", 0.6799, 0.3201, 0.965], ["O", 0.9309, 0.9645, 0.6971], ["O", 0.8194, 0.007, 0.6519], ["O", 0.1746, 0.2849, 0.6948], ["O", 0.469, 0.8739, 0.9211], ["O", 0.3286, 0.7767, 0.683], ["O", 0.1057, 0.4659, 0.7474], ["O", 0.6287, 0.5014, 0.7481], ["O", 0.1702, 0.7976, 0.9664], ["P", 0.8245, 0.2205, 0.8035], ["O", 0.8385, 0.6845, 0.6061], ["O", 0.587, 0.9717, 0.6736], ["P", 0.1667, 0.1611, 0.953], ["O", 0.8331, 0.4288, 0.7292], ["O", 0.9773, 0.8222, 0.6525], ["O", 0.6651, 0.3989, 0.798], ["O", 0.802, 0.069, 0.8037], ["P", 0.7581, 0.2638, 0.9441], ["Hf", 0.7249, 0.8907, 0.6924], ["O", 0.2994, 0.1578, 0.606], ["O", 0.8379, 0.2513, 0.6721], ["O", 0.6609, 0.9588, 0.7258], ["O", 0.8844, 0.699, 0.7459], ["Hf", 0.2996, 0.7, 0.8899], ["Hf", 0.4804, 0.6021, 0.6351], ["O", 0.3322, 0.488, 0.7263], ["O", 0.3724, 0.1111, 0.8299], ["Hf", 0.8322, 0.8503, 0.6338], ["O", 0.0289, 0.5268, 0.9676], ["O", 0.7781, 0.4856, 0.6529], ["O", 0.7291, 0.6057, 0.9197], ["O", 0.8146, 0.1834, 0.9646], ["Hf", 0.5794, 0.6719, 0.9331], ["O", 0.1591, 0.1453, 0.6492], ["P", 0.2384, 0.4595, 0.7564], ["O", 0.3392, 0.3276, 0.8405], ["Hf", 0.7586, 0.3502, 0.6895], ["O", 0.1051, 0.0571, 0.7877], ["O", 0.837, 0.1738, 0.6074], ["O", 0.6605, 0.8078, 0.6066], ["P", 0.175, 0.664, 0.6892], ["O", 0.5175, 0.4146, 0.6474], ["P", 0.6286, 0.3751, 0.6392], ["O", 0.1594, 0.0872, 0.7357], ["P", 0.1644, 0.6573, 0.9545], ["O", 0.1687, 0.2981, 0.6069], ["O", 0.8638, 0.7052, 0.9637], ["P", 0.6962, 0.3653, 0.8271], ["O", 0.4381, 0.6345, 0.9044], ["O", 0.5801, 0.3351, 0.8491], ["O", 0.0716, 0.6199, 0.6649], ["O", 0.2754, 0.9065, 0.7868], ["Hf", 0.0482, 0.5671, 0.8282], ["O", 0.6143, 0.8057, 0.9665], ["O", 0.4913, 0.9981, 0.9669], ["O", 0.3765, 0.1833, 0.88], ["P", 0.0917, 0.1226, 0.7605], ["Hf", 0.7171, 0.9563, 0.7654], ["O", 0.9683, 0.341, 0.8132], ["Hf", 0.0037, 0.5923, 0.7487], ["O", 0.5375, 0.0184, 0.6098], ["O", 0.2931, 0.0253, 0.6895], ["O", 0.3783, 0.9163, 0.7391], ["O", 0.9872, 0.5101, 0.607], ["P", 0.4008, 0.2395, 0.8497], ["O", 0.6305, 0.1405, 0.9267], ["O", 0.9351, 0.08, 0.7545], ["O", 0.0333, 0.0263, 0.9668], ["Hf", 0.1673, 0.9648, 0.8199], ["O", 0.5033, 0.5054, 0.6032], ["O", 0.7053, 0.2207, 0.8246], ["O", 0.1605, 0.6431, 0.9238], ["O", 0.1535, 0.8191, 0.6073], ["O", 0.798, 0.8496, 0.9291], ["Hf", 0.704, 0.1041, 0.6411], ["O", 0.2755, 0.8665, 0.8817], ["O", 0.5307, 0.9447, 0.7798], ["O", 0.0902, 0.7647, 0.8297], ["Hf", 0.6501, 0.3222, 0.7567], ["O", 0.1108, 0.9938, 0.8578], ["Hf", 0.4516, 0.9931, 0.7015], ["O", 0.503, 0.5127, 0.9635], ["O", 0.37, 0.5195, 0.6731], ["O", 0.6573, 0.7294, 0.6583], ["O", 0.3047, 0.1712, 0.967], ["O", 0.3005, 0.657, 0.9669], ["P", 0.7272, 0.6671, 0.7434], ["O", 0.12, 0.7048, 0.7147], ["O", 0.8372, 0.4831, 0.8395], ["O", 0.1579, 0.5087, 0.6954], ["P", 0.2632, 0.4466, 0.6965], ["O", 0.3378, 0.5598, 0.7771], ["O", 0.4732, 0.1408, 0.7675], ["P", 0.4761, 0.0042, 0.9342], ["O", 0.1882, 0.5864, 0.8584], ["O", 0.1606, 0.2966, 0.9652], ["Hf", 0.1387, 0.0756, 0.6929], ["O", 0.692, 0.7072, 0.7148], ["O", 0.704, 0.7623, 0.7654], ["Hf", 0.202, 0.9929, 0.8929], ["O", 0.0204, 0.5877, 0.7874], ["O", 0.5984, 0.2329, 0.6541], ["O", 0.1876, 0.2947, 0.7637], ["O", 0.8664, 0.37, 0.9256], ["O", 0.3573, 0.0344, 0.928], ["O", 0.3522, 0.6476, 0.6095], ["P", 0.1661, 0.1599, 0.6187], ["O", 0.0227, 0.0238, 0.6056], ["O", 0.5936, 0.209, 0.714], ["O", 0.654, 0.3528, 0.6079]]}, "definitions": "The barrier for holes is the channel's valence edge less the insulator's, and that for electrons is the insulator's conduction edge less the channel's. By our own rule, the glass's valence edge passes over one filled level for every 20 anions, which in oxides usually puts it 0.2 to 0.7 eV under the highest, and with nitrogen can put it further. Its conduction edge passes over up to as many empty levels that are spread over fewer than ten atoms.", "run_times": ["r²SCAN and HSE06 on the channel's crystal (8 atoms): 8 s on 16 vCPUs (Intel Xeon).", "melt, quench and vibrations of the glass with PET-MAD, 6 runs (104 atoms): 1,494 to 1,848 s each on 4 vCPUs (AMD EPYC).", "r²SCAN relaxation of the glass in the DFT code, 6 runs (104 atoms): 165 to 645 s each on 16 vCPUs (AMD EPYC, Intel Xeon).", "levels of the glass in the DFT code, once with HSE06 and twice with dielectric-dependent PBE0, 6 runs (104 atoms): 415 to 674 s each on 16 vCPUs (AMD EPYC, Intel Xeon).", "melt and quench of the insulator on the channel with PET-MAD, 10 runs (284 atoms): 858 to 2,863 s each on 16 vCPUs (AMD EPYC, Intel Xeon).", "r²SCAN relaxation of the stack in the DFT code, 10 runs (380 atoms): 265 to 734 s each on 16 vCPUs (AMD EPYC, Intel Xeon)."]}